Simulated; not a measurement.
{"formula": "NbSe3", "space_group": "P2_1/m", "property": "the elastic constants, and the bulk, shear and Young's moduli", "method": {"name": "small strains, starting from the crystal as relaxed in r²SCAN+D4", "program": "our DFT code", "run_in": "r²SCAN+D4", "as_run": ["Our DFT code strained the relaxed crystal, in r²SCAN+D4."], "by_quantity": ["bulk modulus: r²SCAN+D4, Hill's mean"], "in_general": "The cell is strained slightly along each independent direction, its atoms are relaxed, and the elastic constants are read from the stresses, in the ground state's own method and magnetic order. The moduli are Hill's means for a dense polycrystal at 0 K. They say how a perfect crystal gives at first, and nothing of when it yields or breaks. Our DFT code, VASP or ABINIT gives the forces and stresses, and our own scripts fit the constants to them. Outside our DFT code they also relax the atoms, and they correct VASP's stress for its cutoff."}, "notes": ["Our DFT code strained the relaxed crystal, in r²SCAN+D4."], "caution": "Some of these results are doubtful; see the notes after them.", "values": {"bulk_modulus_in_GPa": 41, "shear_modulus_in_GPa": 25, "Young's_modulus_in_GPa": 62}, "structure": {"cell": {"a": 10.15, "b": 3.498, "c": 15.646, "beta": 108.44}, "sites": [["Nb", "2e", 0.0347, 0.25, 0.3829], ["Nb", "2e", 0.3352, 0.25, 0.039], ["Nb", "2e", 0.387, 0.25, 0.707], ["Se", "2e", 0.1228, 0.25, 0.5673], ["Se", "2e", 0.4086, 0.25, 0.2235], ["Se", "2e", 0.4615, 0.25, 0.9063], ["Se", "2e", 0.5829, 0.25, 0.4113], ["Se", "2e", 0.7567, 0.25, 0.5852], ["Se", "2e", 0.779, 0.25, 0.2518], ["Se", "2e", 0.827, 0.25, 0.0749], ["Se", "2e", 0.8367, 0.25, 0.9254], ["Se", "2e", 0.9342, 0.25, 0.7357]], "relaxed_in": "r²SCAN+D4", "starting_structure": "a measured one from the Crystallography Open Database"}, "notes_on_the_results": {"notes": ["Elastic constants in GPa (atoms relaxed under strains of about 2%, x along a and y in the plane of a and b): C₁₁ = 48.4, C₁₂ = 15.6, C₁₃ = 22.6, C₂₂ = 159, C₂₃ = 21.2, C₃₃ = 86.3, C₄₄ = 32.6, C₅₅ = 22.8, C₆₆ = 16.2, C₁₅ = 2.8, C₂₅ = 5.1, C₃₅ = 16.2, C₄₆ = 12.5.", "A polycrystal, by Hill's mean: bulk modulus 40.7 GPa, shear modulus 24.7 GPa, Young's modulus 61.7 GPa, Poisson's ratio 0.25. The crystal is so anisotropic that the mean is only a rough guide, since Reuss's and Voigt's bounds put the shear modulus between 19.6 and 29.9 GPa.", "A strain moves atoms by up to 0.13 Å, so a constant may depend on the strain's size.", "A scan of these strained cells with the program dftd4 found no sharp step in D4."]}, "run_times": {"this_calculation": ["Our DFT code, r²SCAN+D4 relaxation in a fixed cell for the elastic constants, 19 runs (24 atoms, 360 k-points): from 6.3 min (7 steps) to 35 min (10 steps) on 16 vCPUs, summing to 4.0 h.", "Our DFT code, r²SCAN+D4 single point for the elastic constants (24 atoms, 360 k-points): 2.4 min on 16 vCPUs (Intel Xeon).", "dftd4, D4 dispersion coefficients under strain (24 atoms): 1 s on 4 vCPUs (AMD EPYC).", "Together these used 64 vCPU-hours."]}}